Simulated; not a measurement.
{"formula": "V4Mn3Ir", "space_group": "Pmmm", "property": "magnetic moments under pressure", "method": {"name": "r²SCAN, from cells of slightly less and more volume with the shape and atoms relaxed, at 0 K", "program": "dft", "known_error": "In our tests of r²SCAN on three strongly magnetic metals, the net moment's fall with pressure was within 12% of the measured one in two of them, but three times too small in YFe₂, and in 29 crystals whose d ln m/d ln V was 1 or more, another meta-GGA found no magnetic order in half, and typically differed by a factor of two in the rest."}, "notes": ["r²SCAN can give V, Cr or Mn moments that are too large, or that the real metal lacks, and may then make it far too soft. In one test, on ten metals in which a third or more of the atoms were of those elements and had at least 1 μB, three bulk moduli were 24 to 43% below the measured ones, and the rest within 18%.", "The values leave out spin–orbit coupling.", "The remaining notes are on the crystal's structure and ground state.", "r²SCAN can give a metal moments that are too large, or that the real one lacks, and can choose the wrong order.", "r²SCAN's large moments on V or Mn made several metals' volumes over 5% too large in our tests."], "values": {"log_moment_slope_with_log_volume": 1.58, "hydrostatic_bulk_modulus_GPa": 124}, "structure": {"cell": {"a": 2.978, "b": 4.287, "c": 8.571}, "sites": [["V", "1a", 0, 0, 0], ["V", "1c", 0, 0, 0.5], ["V", "2r", 0, 0.5, 0.2477], ["Mn", "1f", 0.5, 0.5, 0], ["Mn", "2s", 0.5, 0, 0.2485], ["Ir", "1h", 0.5, 0.5, 0.5]], "relaxed_in": "r²SCAN", "starting_structure": "a calculated one from the Alexandria database"}, "ground_state": {"method": "r²SCAN", "program": "dft", "energy_above_hull_meV_per_atom": 65, "magnetic_order": "ferrimagnetic"}, "notes_on_the_results": {"notes": ["With 2% less and more volume (steps of 0.02 in ln V), and the shape and atoms relaxed, in the same magnetic order, the pressure changes by +2.55 and −2.40 GPa, which is a bulk modulus of 124 GPa. Each 1% of volume changes a by 0.30%, b by 0.32% and c by 0.38%.", "The integral of the spin density's size, which is 2.31 μB per atom, changes by −3.30% when squeezed and by +3.03% when stretched, so d ln m/d ln V is 1.58. The net moment changes by −0.079 and +0.066 μB per formula unit."]}, "run_times": {"this_property": ["r²SCAN relaxation in a fixed cell, 6 runs (8 atoms, 768 k-points, spin-polarised): from 27 s (1 step) to 54 s (3 steps) on 16 vCPUs (Intel Xeon), summing to 4.0 min."]}}